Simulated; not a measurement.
{"formula": "AuIrSe2", "space_group": "R-3m", "property": "lattice thermal conductivity", "of": {"temperature_K": 300}, "method": {"name": "harmonic phonons by finite displacements in r²SCAN", "program": "Our DFT code for the forces and phonopy 4.13 for the interpolation, with our own scripts for the force constants and sums", "known_error": "In our tests of r²SCAN, 11 of 136 crystals with a measured structure had an imaginary mode, and in 7 crystals whose lowest mode was at 20i to 73i cm⁻¹, VASP's lay within 9 cm⁻¹ of it."}, "notes": ["Wavevectors q are in the reciprocal axes of the conventional cell.", "The values leave out spin–orbit coupling."], "structure": {"cell": {"a": 3.751, "c": 21.899}, "sites": [["Au", "3a", 0, 0, 0], ["Ir", "3b", 0, 0, 0.5], ["Se", "6c", 0, 0, 0.1107]], "relaxed_in": "r²SCAN", "starting_structure": "a calculated one from the Alexandria database"}, "values": {"conductivity_W_per_m_K": null}, "ground_state": {"method": "r²SCAN", "program": "our DFT code", "energy_above_hull_meV_per_atom": 36, "magnetic_order": "none"}, "notes_on_the_results": {"notes": ["No conductivity was calculated, since the Boltzmann equation needs every phonon to be real.", "There are imaginary modes at 1 of the 8 wavevectors that were calculated. The lowest calculated mode is 10i cm⁻¹ at q = (0, 1/2, 1). It has 95% of its kinetic energy on Au, and moves the atoms mostly perpendicular to c. Au moves furthest. So the crystal would probably distort at 0 K, unless zero-point motion prevents it. Heat can make such a structure stable, which harmonic phonons can't show.", "The remaining notes are on the crystal's structure and ground state.", "At its size, the gap in r²SCAN is typically 20 to 40% too narrow, by our tests, and can be under half the real one."]}, "run_times": {"this_property": ["Our DFT code, r²SCAN single point, 7 runs (4 atoms, 800 k-points): 14 to 54 s each on 4 vCPUs (AMD EPYC), summing to 5.6 min.", "Our DFT code, r²SCAN single point, 27 runs: from 15 s (8 atoms, 400 k-points) to 55 s (16 atoms, 200 k-points) on 16 vCPUs (AMD EPYC), summing to 16 min.", "Our DFT code, r²SCAN DFPT permittivity and Born charges with their ground state (4 atoms, 256 k-points, further k-points of its own for the field's response): 61 s on 4 vCPUs (AMD EPYC).", "phonopy, phonon spectrum and thermal properties from given force constants (4 atoms): 1 s on 4 vCPUs (AMD EPYC).", "phonopy, phonon density of states from given force constants (4 atoms): 1 s on 4 vCPUs (AMD EPYC).", "Together these used 4.6 vCPU-hours."]}}